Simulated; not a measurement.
{"formula": "ScZrRhZn", "space_group": "F-43m", "property": "orbital make-up of the electronic states", "method": {"name": "r²SCAN, with Löwdin's projections of the states", "program": "our DFT code", "known_error": "In our tests on 61 crystals, our DFT code and VASP agreed within 0.05 eV on a centre and 1 point on a share nine times in ten, but another choice of orbitals often changes a share by 10 to 60% of itself, and typically moves a centre by 0.1 eV, or by 0.3 for an early metal's d and 0.7 for a metal's p."}, "notes": ["Our DFT code projects the states on free atoms' orbitals, made orthogonal by Löwdin's method, and our own script averages over energy, so counts and shares are approximate.", "A shell's centre is the mean energy of the middle 80% of its filled states, over all its element's atoms, and its marks are the means around their 10% and 90% points. Its count includes its share of the bonds, so a formally empty shell has one too.", "In our tests against measurement (in arXiv:1505.05245 and arXiv:2007.11150), r²SCAN put the d states of Zn and Cd 1.6 to 3.2 eV too high.", "Energies are from the Fermi level, and states are counted down to −12 eV, or −17 for Sc 3d, Zr 4d and Zn 3d. A shell may have gaps between its marks, so its centre is a mean and needn't be a level. Weight in a distant band can pull a mark far out, and the centre too.", "Densities of states are of both spins, and are converged to about 5%, except beside narrow peaks and in dips. Those at the Fermi level are averaged over about 0.1 eV, so beside a steep edge they take in its tail.", "The rest of the states lies in shells that aren't named, such as most elements' outer s, or in no orbital, as between the atoms. Most metals' empty p shells aren't projected on, so their neighbours' counts and shares take in part of that weight.", "The d shell of Sc is wide enough to take in part of the neighbours' states, so its weight in the filled states and at the Fermi level can be too high."], "structure": {"cell": {"a": 6.581}, "sites": [["Sc", "4a", 0, 0, 0], ["Zr", "4b", 0.5, 0.5, 0.5], ["Rh", "4c", 0.25, 0.25, 0.25], ["Zn", "4d", 0.75, 0.75, 0.75]], "relaxed_in": "r²SCAN", "starting_structure": "a calculated one from the Alexandria database"}, "values": {"filled_shells": {"Sc 3d": {"electrons_per_atom": 1.9, "centre_eV": -2.24, "lower_mark_eV": -4.6, "upper_mark_eV": -0.4}, "Zr 4d": {"electrons_per_atom": 3.3, "centre_eV": -2.21, "lower_mark_eV": -4.7, "upper_mark_eV": -0.3}, "Rh 4d": {"electrons_per_atom": 8.3, "centre_eV": -2.96, "lower_mark_eV": -3.8, "upper_mark_eV": -1.8}, "Zn 3d": {"electrons_per_atom": 9.9, "centre_eV": -7.5, "lower_mark_eV": -7.6, "upper_mark_eV": -7.5}}, "states_at_the_fermi_level_per_eV_per_atom": 0.64, "mean_states_per_eV_per_atom_in_ranges_from_the_fermi_level": {"−1.5 to 0 eV": 0.6, "−0.3 to 0 eV": 0.61, "0 to 0.3 eV": 0.53, "0 to 1.5 eV": 1.08}, "shares_at_the_fermi_level_percent": {"Zr 4d": 40, "Sc 3d": 22, "Rh 4d": 15, "Zn 3d": 1, "the rest": 23}, "states_at_the_fermi_level_per_eV_per_atom_of_its_element": {"Sc 3d": 0.56, "Zr 4d": 1.03, "Rh 4d": 0.37, "Zn 3d": 0.014}}, "ground_state": {"method": "r²SCAN", "program": "our DFT code", "energy_above_hull_meV_per_atom": 91, "magnetic_order": "none"}, "notes_on_the_results": {"notes": ["Within 1.5 eV of the Fermi level the density of states, per eV and atom and averaged over about 0.1 eV, is highest (1.85) at +1.05 eV. It stays above half of that from +0.68 to +1.43 eV. Within 1.5 eV of the Fermi level it is lowest (0.45) at the lower end of that range."]}, "run_times": {"this_property": ["Our DFT code, r²SCAN single point with density of states (4 atoms, 9×9×9 k-mesh, 17×17×17 k-mesh for the density of states): 17 s on 4 vCPUs (Intel Xeon)."]}}